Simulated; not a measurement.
{"formula": "Si3C", "space_group": "P-4m2", "property": "Raman spectrum", "method": {"name": "harmonic modes at Γ, from force constants by perturbation theory in r²SCAN", "program": "The DFT code, with our own scripts for the modes and their symmetries", "known_error": "In our tests on 8 metals, half of 23 measured Raman lines were met within 2.1%, but three were 13 to 15% off."}, "notes": ["The lines' areas aren't calculated.", "The k-points can move a metal's low modes far: in our tests a denser mesh raised one by half in one metal, and made a large imaginary one real in another."], "caution": "Some of these results are doubtful; see the notes after them.", "values": {"lines_allowed_by_symmetry": 6, "strongest_line_cm-1": null, "strongest_line_percent_of_area": null, "strongest_line_efficiency_1e-9_per_cm_per_sr": null, "total_efficiency_1e-9_per_cm_per_sr": null, "lines": [{"frequency_cm-1": 204, "symmetry": "E", "kinetic_energy_and_motion": "Si 88%"}, {"frequency_cm-1": 468, "symmetry": "A1", "kinetic_energy_and_motion": "Si 100%"}, {"frequency_cm-1": 523, "symmetry": "B2", "kinetic_energy_and_motion": "Si 94%"}, {"frequency_cm-1": 527, "symmetry": "E", "kinetic_energy_and_motion": "Si 90%"}, {"frequency_cm-1": 609, "symmetry": "E", "kinetic_energy_and_motion": "C 66%, Si 34%; stretches Si–C"}, {"frequency_cm-1": 627, "symmetry": "B2", "kinetic_energy_and_motion": "C 81%, Si 19%; stretches Si–C"}], "optical_modes_by_where_symmetry_allows_them": {"Raman": "A1", "Raman and infrared": "2B2 + 3E"}}, "structure": {"cell": {"a": 3.429, "c": 5}, "sites": [["Si", "1a", 0, 0, 0], ["Si", "2g", 0, 0.5, 0.297], ["C", "1c", 0.5, 0.5, 0.5]], "relaxed_in": "r²SCAN", "starting_structure": "an ordered model of a disordered alloy, made by putting other elements into a structure from the Materials Project or the Crystallography Open Database and relaxing it with the learned potential PET-OMat"}, "ground_state": {"method": "r²SCAN", "program": "dft", "energy_above_hull_meV_per_atom": 412, "magnetic_order": "none"}, "notes_on_the_results": {"notes": ["In r²SCAN the crystal has no gap, so any laser would be in resonance.", "A separate calculation of its harmonic spectrum, by frozen waves, found no imaginary mode at its own wavevectors."]}, "run_times": {"this_property": ["r²SCAN DFPT Γ-point phonons with their ground state (4 atoms, 3,528 k-points): 91 s on 16 vCPUs (AMD EPYC)."]}}